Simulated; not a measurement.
{"formula": "GaPO4", "space_group": "P3_121", "property": "effective masses", "method": {"name": "r²SCAN without spin–orbit coupling or phonons, as the bare bands' conductivity masses, averaged over each edge's carriers at 300 K", "program": "The DFT code and BoltzTraP2 26.3.1"}, "notes": ["A carrier's mass is the harmonic mean over directions.", "The distance to the next band is the least at one k-point, among the states within 0.1 eV of the edge.", "The remaining notes are on the crystal's structure and ground state.", "The gap in r²SCAN is typically 20 to 30% too narrow, by our tests."], "caution": "Some of these results are doubtful; see the notes after them.", "values": {"electron_mass_mₑ": 0.51, "electron_masses_by_direction_mₑ": {"in the ab plane": 0.52, "along c": 0.49}, "electron_density_of_states_mass_mₑ": 0.5, "effective_density_of_conduction_states_at_300_K_per_cm3": 8.9e+18, "conduction_bottom_at": "Γ", "distance_to_the_next_conduction_band_eV": 1.2, "hole_mass_mₑ": 14, "hole_masses_by_direction_mₑ": {"in the ab plane": 17, "along c": 9.7}, "hole_density_of_states_mass_mₑ": 26, "effective_density_of_valence_states_at_300_K_per_cm3": 3.3e+21, "valence_top_at": "K", "distance_to_the_next_valence_band_eV": 0.0}, "structure": {"cell": {"a": 4.905, "c": 11.081}, "sites": [["Ga", "3a", 0.4562, 0, "1/3"], ["P", "3b", 0.4561, 0, "5/6"], ["O", "6c", 0.0887, 0.681, 0.2746], ["O", "6c", 0.1345, 0.726, 0.7951]], "relaxed_in": "r²SCAN", "starting_structure": "a measured one from the Crystallography Open Database"}, "ground_state": {"method": "r²SCAN", "program": "dft", "energy_above_hull_meV_per_atom": 0, "magnetic_order": "none"}, "notes_on_the_results": {"on_the_method": {"known_error": "We have no test on bands as narrow as its holes', whose masses depend strongly on the functional, and whose real carriers often hop as small polarons, while in our tests the electrons' masses of 12 semiconductors were 8% off HSE06's."}}, "run_times": {"this_property": ["r²SCAN single point with band energies, 2 runs (18 atoms, 50 k-points): 5 s (bands at 1 k-point) and 25 s (bands at 31 k-points) on 4 vCPUs.", "r²SCAN single point with band energies, 4 runs (18 atoms, 50 k-points): from 13 s (bands at 96 k-points) to 46 s (bands at 206 k-points) on 16 vCPUs, summing to 2.1 min.", "BoltzTraP2, band interpolation and Boltzmann transport (18 atoms, 7 bands, 293 irreducible k-points): 6 s on 4 vCPUs (Intel Xeon).", "Together these used 36 vCPU-minutes."]}}